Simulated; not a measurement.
{"material": "amorphous Sn₇₅Zn₁₄In₁₁ oxide", "family": "amorphous oxide semiconductors", "design": {"base": "Sn", "second": "Zn", "second_percent": 14, "third": "In", "third_percent": 11, "fourth": null, "fourth_percent": 0}, "nominal_atomic_percent": {"In": 3.92, "O": 64.35, "Sn": 26.74, "Zn": 4.99}, "method": "The learned potential PET-MAD-S 1.6 cooled 6 melts of about 101 atoms (starting temperature 3400 to 3800 K) at 75 to 84 K/ps, with its pressure corrected to DFT's, to 45% of their starting temperature, and then to 300 K in a few ps. r²SCAN+rVV10 then relaxed each glass's atoms and volume at 0 K. Springs kept the hot anions from pairing. So fast a quench leaves more disorder than a real glass has, and the composition may really crystallise or unmix. VASP then calculated the cells in r²SCAN+rVV10 at one k-point, without spin. A cell counts as relaxed if no force is over 0.15 eV/Å. A learned potential proposes how the ions follow a strain or a field, and directions in which it slides are pinned. That can leave one cell's modulus a fifth too high. The moduli are Voigt's averages, an upper bound. Neighbours are counted within 1.32 times the cation's usual distance to its three nearest anions, and their means are over the cations. The mean bond length averages each kind of bond's median. The formation energy is from the elements' crystals and molecules, whose runs had their own cutoff and k-meshes, with no correction. The electrons' responses are plain r²SCAN's. ε∞ is from our DFT code, by perturbation theory on a 3×3×3 mesh, with the cells as VASP had relaxed them. The ions' part of κ is VASP's, with Born charges from a finite field at one k-point. The spectrum is VASP's, of independent electrons on a 3×3×3 mesh, with the empty bands raised by HSE06's shift. Tauc's line is fitted where α is 30,000 to 200,000 per cm, and no gap is given where it ends well below the cells' lowest transitions. The index is at 633 nm, from our DFT code's ε∞, with that spectrum's dispersion.", "check_against_measurements": {"summary": "Against measurements on dense films and bulk glasses of oxides and oxynitrides, this method's mean error, and its root-mean-square error in a change, were: density 1% low and 5% (45 cases); Young's modulus 18% low and 21% (29 cases); index 1% high and 3% (34 cases); dielectric constant κ 3% low and 37% (76 cases); Tauc gap 13% low and 23% (31 cases, and 1 with no value). Over amorphous materials of all sorts, they were 1% high and 2% for 50 bond lengths, and 1% high and 13% for 53 coordination numbers. No formation energy or thermal conductivity was compared. Those cases had ε∞ from VASP's finite field at one k-point, so the index and κ with our DFT code's ε∞ haven't been compared with measurements.", "properties": {"density": {"bar": "met", "least_change_taken_as_resolved": "12%"}, "Young's modulus": {"bar": "missed, with an error in a change of 21% (23% among films), against a bar of 11% and 64% for predicting no change", "least_change_taken_as_resolved": "26%"}, "refractive index": {"bar": "missed, with an error in a change of 4.1% among films, against a bar of 3.5% and 19% for predicting no change", "least_change_taken_as_resolved": "7%"}, "dielectric constant κ": {"bar": "missed, with an error in a change of 37% (45% among films), against a bar of 15% and 90% for predicting no change", "least_change_taken_as_resolved": "57%"}, "mean bond length": {"bar": "missed, with an error in a change of 2.7% among films, against a bar of 2% and 22% for predicting no change", "least_change_taken_as_resolved": "4%"}, "mean coordination number": {"bar": "missed, with an error in a change of 13% (15% among films), against a bar of 10% and 69% for predicting no change", "least_change_taken_as_resolved": "17%"}}}, "density_g_per_cm3": {"mean": 6.588, "standard_error": 0.033, "cells": 6}, "youngs_modulus_gpa": {"mean": 127.269, "standard_error": 3.61, "cells": 6}, "refractive_index": {"mean": 2.15, "standard_error": 0.012, "cells": 4}, "static_dielectric_constant": {"mean": 15.399, "standard_error": 0.36, "cells": 4}, "mean_coordination": {"mean": 5.671, "standard_error": 0.025, "cells": 6}, "mean_bond_length_angstrom": {"mean": 2.068, "standard_error": 0.003, "cells": 6}, "formation_energy_ev_per_atom": {"mean": -1.741, "standard_error": 0.005, "cells": 6}, "reuss_lower_bound_on_youngs_modulus_gpa": 113.295, "neighbours": {"In": {"O": {"number": 5.667, "median_distance_angstrom": 2.154}}, "O": {"In": {"number": 0.349, "median_distance_angstrom": 2.154}, "Sn": {"number": 2.426, "median_distance_angstrom": 2.061}, "Zn": {"number": 0.367, "median_distance_angstrom": 2.029}}, "Sn": {"O": {"number": 5.84, "median_distance_angstrom": 2.061}}, "Zn": {"O": {"number": 4.767, "median_distance_angstrom": 2.029}}}, "notes_on_the_results": {"remarks": ["HSE06's highest filled and lowest empty levels at Γ, which may be a defect's, lie 2.37, 2.34, 2.17, 2.13 eV apart in the cells. It puts the six levels on each side of the gap 1.15 eV further apart, on average, than r²SCAN does.", "No Tauc gap is given, since the fitted line ends below the cells' lowest transitions.", "The cells' own indices are 2.120, 2.151, 2.148, 2.179, and those cells' mean density is 6.598 g/cm³."]}, "run_times": ["r²SCAN response to a field in our DFT code, 4 runs (101 atoms): 29 to 33 s each on one H100."]}